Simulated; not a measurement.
{"formula": "Co6OF11", "space_group": "C2", "property": "relaxed structure and formation energy", "method": {"name": "r²SCAN+U (U = 2.3 eV on Co)", "program": "dft", "known_error": "On oxides and halides with a U in our tests, it missed measured formation enthalpies by 0.03 eV per atom and volumes by 1% on average. Its competing phases and elements may have used any of our builds. Put on one zero, their energies agreed within 0.13 meV per atom in nine of ten, but about one magnetic run in fifty ended in another state."}, "notes": ["A learned potential took the relaxation's first steps, and DFT finished it. No distortion of lower symmetry was looked for, except any that an order of spins or orbitals brings, so the crystal may be unstable against one.", "The hull is built from a list of measured and predicted phases of these elements, in the same method. Most of those were relaxed by a learned potential and then loosely by DFT, which in a few left the potential's cell as it was.", "The energies of the metals with a U, and of O₂, F₂ and Cl₂, each have a shift that is fitted to measured formation enthalpies.", "In our tests on fluorides of Cr and Co, the method favoured the metal's higher valence by about 0.2 eV per metal atom, which bears on the energy above the hull.", "A label such as Co1 counts that element's sites, in the structure's order.", "The formation energy is relative to Co's fitted energy, O₂'s fitted energy and F₂'s fitted energy.", "The relaxed crystal is itself among the listed phases, one from the Materials Project.", "In our tests on five chlorides and bromides, the gap in r²SCAN with a U was up to 1.5 eV too narrow. We have tested no fluoride, whose gap may be several eV too narrow.", "r²SCAN+U can choose the wrong magnetic order, or give one to a crystal that really has none."], "caution": "Some of these results are doubtful; see the notes after them.", "values": {"formation_energy_eV_per_atom": -2.229, "energy_above_hull_meV_per_atom": 23, "band_gap_eV": 1.54, "density_g_per_cm3": 4.66, "volume_Å3_per_atom": 11.46, "magnetic_order": "ferrimagnetic", "kind_of_order_is_decided_in_this_method": false, "net_moment_μB_per_formula_unit": 1.0, "dimensions_of_bonding": 3, "is_polar": true, "nearest_neighbours_Å": {"Co–O": 1.74, "Co–F": 1.99}, "neighbours": {"Co1": "1 O at 1.74 Å and 5 F (4 at 2.03 and 1 at 2.04 Å) [CoOF₅ octahedron, uneven bonds, angles 80 to 99°]", "Co2 and Co4": "6 F at 1.99 to 2.07 Å [CoF₆ octahedron, angles 77 to 103°]", "Co3": "1 O at 1.98 Å and 5 F at 2.03 to 2.11 Å [CoOF₅ octahedron, angles 76 to 102°]", "O": "3 Co (1 at 1.74 and 2 at 1.98 Å)", "F1": "3 Co (1 at 2.04 and 2 at 2.11 Å)", "F2, F3, F4, F5 and F6": "3 Co at 1.99 to 2.07 Å"}, "shortest_distances_of_other_pairs_Å": {"Co–Co": 3.05}, "lowest_mixture_of_other_formulas": [{"formula": "CoF2", "space_group": "P4_2/mnm", "share_of_atoms": 0.917, "formation_energy_eV_per_atom": -2.363, "structure_is_from": "the Materials Project"}, {"formula": "Co3O4", "space_group": "Fd-3m", "share_of_atoms": 0.065, "formation_energy_eV_per_atom": -1.309, "structure_is_from": "the Materials Project"}, {"formula": "O2", "share_of_atoms": 0.018}], "energy_above_that_mixture_meV_per_atom": 23}, "structure": {"cell": {"a": 9.189, "b": 6.522, "c": 7.373, "beta": 111.03}, "sites": [["Co", "2a", 0, 0, 0], ["Co", "2b", 0, 0.0383, 0.5], ["Co", "4c", 0.16, 0.5376, 0.1611], ["Co", "4c", 0.168, 0.5374, 0.6672], ["O", "2a", 0, 0.7325, 0], ["F", "2a", 0, 0.3134, 0], ["F", "4c", 0.0637, 0.5338, 0.3691], ["F", "4c", 0.0968, 0.037, 0.2927], ["F", "4c", 0.1704, 0.2322, 0.6647], ["F", "4c", 0.1703, 0.8429, 0.6672], ["F", "4c", 0.2284, 0.0326, 0.0335]], "relaxed_in": "r²SCAN+U (U = 2.3 eV on Co)", "before_relaxation": {"source": "a calculated one from the Materials Project", "space_group": "C2", "cell": {"a": 9.252, "b": 6.656, "c": 7.464, "beta": 111.32}, "sites": [["Co", "2a", 0, 0, 0], ["Co", "2b", 0, 0.0241, 0.5], ["Co", "4c", 0.1587, 0.5318, 0.1578], ["Co", "4c", 0.1679, 0.5257, 0.6663], ["O", "2a", 0, 0.7089, 0], ["F", "2a", 0, 0.3119, 0], ["F", "4c", 0.0648, 0.5215, 0.3694], ["F", "4c", 0.1006, 0.024, 0.2996], ["F", "4c", 0.1708, 0.2192, 0.6695], ["F", "4c", 0.1722, 0.8316, 0.671], ["F", "4c", 0.2305, 0.0206, 0.0353]]}}, "notes_on_the_results": {"notes": ["Through their 1 O and 5 F, Co1 and Co3 each share edges with 2 Co, and corners with 8 Co (Co–O/F–Co 127 to 134°). Through their 6 F, Co2 and Co4 each share edges with 2 Co, and corners with 8 Co (Co–F–Co 127 to 131°).", "Another structure of this formula, one from the Materials Project in space group Amm2, is level with the crystal, and has nearly the same volume.", "Occupations of the d shells' natural orbitals, out of 1 for each spin, with U = 2.3 eV on Co: Co1, majority 1.00 × 4, 0.99 and minority 1.00, 0.31, 0.27, 0.25, 0.11; Co2, majority 1.00 × 4, 0.99 and minority 1.00 × 2, 0.09, 0.08, 0.03; Co3, majority 1.00 × 2, 0.99 × 2, 0.98 and minority 1.00 × 2, 0.11, 0.08, 0.03; Co4, majority 1.00 × 4, 0.99 and minority 1.00 × 2, 0.09, 0.08, 0.03.", "The electrons with a U may settle in several states, and this is the lowest that a search found in this cell.", "Whether the band gap is direct is left open, since the calculated cell is nearly 3 copies of a smaller one, whose bands it folds together."]}, "run_times": {"relaxation_and_ground_state": ["The learned potential PET-OMat, first guess at the structure, which DFT may not use (18 atoms): 14 s on 4 vCPUs (Intel Xeon).", "r²SCAN+U single point, 15 runs (18 atoms): from 17 s (48 k-points, light settings) to 64 s (48 k-points, spin-polarised) on 4 vCPUs, summing to 11 min.", "r²SCAN+U single point, 23 runs (spin-polarised): from 12 s (18 atoms, 48 k-points, light settings) to 90 s (18 atoms, 192 k-points) on 16 vCPUs, summing to 12 min.", "r²SCAN+U search for the lowest filling of the orbitals, 2 runs (18 atoms, 16 k-points, spin-polarised, light settings): 38 s to 11 min each on 4 vCPUs.", "r²SCAN+U relaxation, 3 runs (spin-polarised, 6 steps): from 29 s (18 atoms, 48 k-points) to 81 s (36 atoms, 24 k-points) on 16 vCPUs (Intel Xeon), summing to 2.7 min.", "r²SCAN+U single point with band energies, 3 runs (18 atoms, 192 k-points, spin-polarised): from 18 s (bands at 71 k-points) to 59 s (bands at 123 k-points) on 16 vCPUs, summing to 1.9 min.", "Together these used 5.9 vCPU-hours."]}}